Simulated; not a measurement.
{"formula": "Sr2AuZn4Sn3", "space_group": "P-4m2", "property": "relaxed structure and formation energy", "method": {"name": "r²SCAN", "program": "dft", "known_error": "On alloys and other crystals with few anions or none in our tests, it missed measured formation enthalpies by 0.05 eV per atom and volumes by 1.5% on average. Its competing phases and elements may have used any of our builds. Put on one zero, their energies agreed within 0.13 meV per atom in nine of ten, but about one magnetic run in fifty ended in another state."}, "notes": ["A learned potential took the relaxation's first steps, and DFT finished it. No distortion of lower symmetry was looked for, except any that an order of spins or orbitals brings, so the crystal may be unstable against one.", "The values with spin–orbit coupling rest on a further run, with no atom moved. All the others leave it out.", "The hull is built from a list of measured and predicted phases of these elements, in the same method. Most of those were relaxed by a learned potential and then loosely by DFT, which in a few left the potential's cell as it was.", "In our tests the cohesive energies of 22 transition metals missed by 0.4 eV per atom on average, and a compound carries its elements' errors in proportion.", "The states at the Fermi level are averaged over about 0.1 eV.", "A label such as Zn1 counts that element's sites, in the structure's order.", "The formation energy is relative to fcc Sr (ferromagnetic in r²SCAN, unlike the real metal; the moments lower that metal by about 8 meV per Sr atom), fcc Au, hcp Zn and grey Sn.", "Our list of phases has no other structure of this formula, so none was compared.", "r²SCAN puts grey tin, the reference for Sn, about 0.1 eV per atom too far below white tin, the metal (against the real difference in Mehl et al., arXiv:2010.07168). So a metal's formation energy can be about 0.1 eV too high for each Sn atom, as our fit to measured intermetallics also finds, with a wide scatter. That changes its energy above the hull only where elemental Sn is a competing phase."], "values": {"formation_energy_eV_per_atom": -0.439, "energy_above_hull_meV_per_atom": 25, "cohesive_energy_eV_per_atom": 2.71, "band_gap_eV": 0.0, "states_at_fermi_level_per_eV_per_atom": 0.27, "unenhanced_sommerfeld_coefficient_mJ_per_K2_per_mol_of_atoms": 0.63, "density_g_per_cm3": 7.12, "volume_Å3_per_atom": 23.09, "magnetic_order": "none", "formation_energy_with_spin_orbit_eV_per_atom": -0.441, "band_gap_with_spin_orbit_eV": 0.0, "states_at_fermi_level_with_spin_orbit_per_eV_per_atom": 0.27, "dimensions_of_bonding": 3, "is_polar": false, "nearest_neighbours_Å": {"Zn–Sn": 2.65, "Au–Zn": 2.7, "Sr–Zn": 3.44}, "neighbours": {"Sr": "8 Zn (4 at 3.44 and 4 at 3.67 Å), 6 Sn (4 at 3.46 and 2 at 3.59 Å) and 2 Au at 3.59 Å", "Au": "4 Zn at 2.70 Å, 4 Sn at 3.19 Å and 4 Sr at 3.59 Å [distorted cuboctahedron]", "Zn1 and Zn2": "4 Sn at 2.73 Å, 4 Zn at 3.19 Å and 4 Sr at 3.67 Å", "Zn3": "3 Sn (1 at 2.65 and 2 at 2.70 Å), 2 Au at 2.70 Å and 4 Sr at 3.44 Å", "Sn1": "4 Zn at 2.70 Å, 4 Au at 3.19 Å and 4 Sr at 3.59 Å [distorted cuboctahedron]", "Sn2": "5 Zn (1 at 2.65 and 4 at 2.73 Å) and 4 Sr at 3.46 Å"}, "lowest_mixture_of_other_formulas": [{"formula": "SrZn2Sn2", "space_group": "P2_1/m", "share_of_atoms": 0.407, "formation_energy_eV_per_atom": -0.401, "structure_is_from": "the Materials Project"}, {"formula": "SrAuSn", "space_group": "Pnma", "share_of_atoms": 0.3, "formation_energy_eV_per_atom": -0.815, "structure_is_from": "the Materials Project"}, {"formula": "Sr4Zn51", "space_group": "R-3", "share_of_atoms": 0.256, "formation_energy_eV_per_atom": -0.219, "structure_is_from": "the Materials Project"}, {"formula": "Sn", "share_of_atoms": 0.037}], "energy_above_that_mixture_meV_per_atom": 25}, "structure": {"cell": {"a": 4.506, "c": 11.372}, "sites": [["Sr", "2g", 0, 0.5, 0.2457], ["Au", "1a", 0, 0, 0], ["Zn", "1c", 0.5, 0.5, 0.5], ["Zn", "1d", 0, 0, 0.5], ["Zn", "2g", 0, 0.5, 0.8693], ["Sn", "1b", 0.5, 0.5, 0], ["Sn", "2g", 0, 0.5, 0.6363]], "relaxed_in": "r²SCAN", "before_relaxation": {"source": "a calculated one from the Alexandria database", "space_group": "P-4m2", "cell": {"a": 4.504, "c": 11.689}, "sites": [["Sr", "2g", 0, 0.5, 0.246], ["Au", "1a", 0, 0, 0], ["Zn", "1c", 0.5, 0.5, 0.5], ["Zn", "1d", 0, 0, 0.5], ["Zn", "2g", 0, 0.5, 0.8659], ["Sn", "1b", 0.5, 0.5, 0], ["Sn", "2g", 0, 0.5, 0.6372]]}}, "notes_on_the_results": {"notes": ["No lower state came from starting with parallel spins."]}, "run_times": {"relaxation_and_ground_state": ["The learned potential PET-MAD, first guess at the structure, which DFT may not use (10 atoms): 15 s on 4 vCPUs (Intel Xeon).", "r²SCAN single point, 5 runs (10 atoms): from 10 s (128 k-points, light settings) to 26 s (384 k-points) on 4 vCPUs (AMD EPYC), summing to 84 s.", "r²SCAN relaxation, 2 runs (10 atoms, 5 steps): 13 s (192 k-points) and 16 s (384 k-points) on 16 vCPUs (AMD EPYC).", "r²SCAN single point with band energies (10 atoms, 196 k-points, bands at 121 k-points): 17 s on 16 vCPUs (AMD EPYC).", "r²SCAN single point with density of states (10 atoms, 147 k-points, 1,176-point k-mesh for the density of states): 12 s on 16 vCPUs (AMD EPYC).", "r²SCAN+SOC single point with density of states (10 atoms, 147 k-points, 1,176-point k-mesh for the density of states): 43 s on 16 vCPUs (AMD EPYC).", "Together these used 34 vCPU-minutes."]}}